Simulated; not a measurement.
{"molecule": "Si(OH)(OEt)", "what": "How ethoxo(hydroxo)silicon ionises, takes up an electron and breaks into ions, in the gas", "formula": "C2H6O2Si", "ligands": {"OH": "hydroxo", "OEt": "ethoxo"}, "about": "Each species is calculated as one molecule in vacuum, in its lowest form found. Molecules are chosen to fill series, and some have never been made.", "series": ["The ions of M(OH)(OEt), in the gas", "The ions of Si(OEt)X, in the gas", "The ions of Si(OH)X, in the gas", "The ions of Si(OH)ₙ(OEt), in the gas", "The ions of Si(OH)₂₋ₙ(OEt)ₙ, in the gas", "The ions of Si(OH)(OEt)ₙ, in the gas", "Ions by the loss of OH from M(OH)(OEt), in the gas", "Ions by the loss of X from Si(OEt)X, in the gas", "Ions by the loss of OH from Si(OH)X, in the gas", "Ions by the loss of OH from Si(OH)ₙ(OEt), in the gas", "Ions by the loss of OH from Si(OH)(OEt)ₙ, in the gas", "Ions by the loss of OEt from M(OH)(OEt), in the gas", "Ions by the loss of OEt from Si(OEt)X, in the gas", "Ions by the loss of X from Si(OH)X, in the gas", "Ions by the loss of OEt from Si(OH)ₙ(OEt), in the gas", "Ions by the loss of OEt from Si(OH)(OEt)ₙ, in the gas"], "method": {"program": "PySCF 2.15.1, with density fitting. Our own code converges most of its orbitals, by direct minimisation, moves the atoms, and does some of its sums in a faster order.", "structures": "Relaxed in ωB97X-D3(BJ) and def2-TZVP (def2-SVP on C and H past 12 atoms), with core potentials beyond Kr, and with diffuse s and p functions for an anion. Differences of its forces gave the harmonic vibrations. Hirshfeld's charges and spins rest on spherical, spin-restricted Hartree–Fock atoms in their ground configurations, with fractional fillings.", "search": "A neutral's shapes, conformers and spins were searched with the learned potential OrbMol-v2, and then with DFT. Each ion was relaxed in its likely spins, first in def2-SVP, from the neutral's structure, from forms that the potential proposed and, with up to 8 atoms, from stretched and bent ones. It's the lowest form that any start reached, even if its bonds changed. Other isomers weren't searched for, and may lie lower.", "energies": "Differences of single points on those structures, with all electrons and scalar relativity (X2C), in x2c-TZVPPall with diffuse s, p and d functions (on H, x2c-TZVPall with a diffuse s). Each electronic state is the lowest found in ωB97X-D3(BJ), and the other methods start from it. Open shells are unrestricted, and so is a singlet where that was found to lower it. The main method is ωB97M-V, whose VV10 term is added after convergence, and B2GP-PLYP is a double hybrid. Each species has the spin that is lowest in ωB97M-V, unless all three other functionals put another lower. PBE0, and r²SCAN more so, tend to spread a hole or an extra electron too widely, which makes such ions too stable. An anion counts only if it holds its electron, in ωB97M-V and at its own structure, since the energy of one that doesn't depends on the basis.", "CCSD(T)": "On BHandHLYP's determinant of the same state, in x2c-QZVPPall with diffuse s to f functions (on H, x2c-TZVPPall with diffuse s and p). The empty orbitals are cut to the natural ones with fillings over about 10⁻⁴, and MP2 adds the rest. The valence is correlated, with the outer core of groups 1 to 12 and the filled d shell of groups 13 and 14. It isn't extrapolated to a complete basis.", "shared_terms": "Every method's value includes the same spin–orbit shift, from two-component X2C with Boettger's screening, in a split-valence basis, with 30% exact and 70% non-collinear Slater exchange, whose spin part is scaled where a transition metal's spin would otherwise change. In tests that scaling itself lowered a state by up to 0.14 eV (2% of an ionisation energy), and which states had it isn't recorded. The shift can also miss much of a degenerate level's lowering, which matters most in small radicals of heavy metals. Adiabatic values and thresholds are for 0 K, with the same unscaled zero-point energies. Vertical ones have none. An affinity is positive where the anion lies below the neutral.", "neutrals_whose_search_was_refined_in_PBE0-D3(BJ)_in_dft": ["OH", "Si(OH)", "OEt"]}, "checks_against_measurements": ["On 58 measured vertical ionisation energies of main-group molecules (all closed-shell, and mostly halides, hydrides and organics), ωB97M-V is off by a mean of 0.14 eV (1.3%), which passes the limit of 3% that was set beforehand, as do its trends. It had no case like this one, so this counts as unchecked.", "On 34 measured adiabatic ionisation energies of main-group molecules (mostly small hydrides, halides and alkyls, and none of Ga, In, Sn or Zn), ωB97M-V is off by a mean of 0.16 eV (1.6%), which passes the limit of 3% that was set beforehand, as do its trends. It had no case like this one, so this counts as unchecked.", "On 16 measured thresholds of dissociative ionisation (of halomethanes, three hydrides and three carbonyls), ωB97M-V is off by a mean of 0.25 eV (2.1%), which passes the limit of 3% that was set beforehand, as do its trends. It had no case like this one, so this counts as unchecked.", "Vertical affinities and the other thresholds have no check of their own."], "check_of_the_search": "120 of these molecules, of up to 25 atoms, were drawn at random and calculated again from other starts, with twice the search. Of 63 main-group ones, 59 kept their ionisation energies and adiabatic affinity within 0.05 eV (about 0.5% of an ionisation energy), and in 1 a value changed by over 0.2 eV or only one search found the ion. Of 57 with a transition metal, 54 kept their ionisation energies and adiabatic affinity within 0.05 eV (about 0.5% of an ionisation energy), and in none a value changed by over 0.2 eV or only one search found the ion.", "check_in_a_second_code": "Psi4 1.11 repeated ωB97M-V's single points for 56 small molecules drawn at random, from its own first guess and with no search for the electronic state. Of 99 adiabatic ionisation energies and affinities, 88 agree within 0.02 eV (about 0.2% of an ionisation energy, or 1% of an affinity), and 9 differ by over 0.1 eV. In 8 of those Psi4's total energies are the higher, as they would be if it stopped in a higher state. The median difference is 0.3 meV. ", "doubts": ["Some of these results are doubtful; see the notes after them."], "ionisation": {"vertical_ionisation_energy": {"eV": {"ωB97M-V": 9.35, "PBE0-D3(BJ)": 9.15, "r²SCAN-D4": 8.99, "B2GP-PLYP-D3(BJ)": 9.2, "CCSD(T)": 9.36}, "agreement": "They agree on its sign, and span 0.37 eV (4% of ωB97M-V's).", "of_which_eV": {"spin–orbit": 0.0}}, "adiabatic_ionisation_energy": {"eV": {"ωB97M-V": 8.7, "PBE0-D3(BJ)": 8.5, "r²SCAN-D4": 8.35, "B2GP-PLYP-D3(BJ)": 8.55, "CCSD(T)": 8.72}, "agreement": "They agree on its sign, and span 0.37 eV (4% of ωB97M-V's).", "of_which_eV": {"zero-point": -0.02, "spin–orbit": 0.0}}, "the_ion's_relaxation_from_the_neutral's_structure_in_ωB97M-V_eV": -0.63, "the_orbital_that_is_emptied_in_ωB97M-V": {"percent_on": {"Si 3s": 43, "Si 3p": 28, "O 2p": 20}, "rms_radius_Å": 1.6, "without_that_electron_it_is_a": "doublet"}}, "attachment": {"notes": ["At the neutral's structure, Si(OH)(OEt)⁻ isn't bound in these calculations, so no vertical affinity is given.", "The lowest form found of Si(OH)(OEt)⁻ doesn't hold its electron in ωB97M-V."]}, "breaking": {"a_threshold_is": "The least energy that an electron has to bring, for two parts at rest in their lowest forms. An ion can appear later than that, since no barrier or rate of breaking is calculated, and attachment happens only at the molecule's resonances, which aren't calculated either. A negative threshold means that the step gives out energy. To break a bond into neutrals or an ion pair, an electron usually has to excite the molecule first, which can take several eV more than the energy given. Only the breaks that are listed were calculated, and another, such as one within a ligand or the loss of H2 or HX, may need less.", "breaks": [{"parts": [{"species": "Si(OEt)", "name": "ethoxosilicon", "spins": {"Si(OEt)": "doublet", "Si(OEt)⁺": "singlet", "Si(OEt)⁻": "triplet"}, "in_ωB97M-V_eV": {"adiabatic ionisation energy": 5.91, "adiabatic electron affinity": 0.35}}, {"species": "OH", "name": "hydroxyl radical", "spins": {"OH": "doublet", "OH⁺": "triplet", "OH⁻": "singlet"}, "in_ωB97M-V_eV": {"adiabatic ionisation energy": 12.98, "adiabatic electron affinity": 1.7}}], "thresholds": [{"bond dissociation energy at 0 K": "Si(OH)(OEt) → Si(OEt) + OH", "eV": {"ωB97M-V": 5.38, "PBE0-D3(BJ)": 5.13, "r²SCAN-D4": 5.16, "B2GP-PLYP-D3(BJ)": 5.27, "CCSD(T)": 5.33}, "agreement": "They agree on its sign, and span 0.25 eV (5% of ωB97M-V's).", "of_which_eV": {"zero-point": -0.18, "spin–orbit": 0.0}}, {"dissociative ionisation": "e⁻ + Si(OH)(OEt) → Si(OEt)⁺ + OH + 2 e⁻", "eV": {"ωB97M-V": 11.29, "PBE0-D3(BJ)": 11.35, "r²SCAN-D4": 11.4, "B2GP-PLYP-D3(BJ)": 11.3, "CCSD(T)": 11.42}, "agreement": "They agree on its sign, and span 0.13 eV (1% of ωB97M-V's).", "of_which_eV": {"zero-point": -0.16, "spin–orbit": 0.0}, "dissociation_energy_of_Si(OH)(OEt)⁺_into_these_in_ωB97M-V_eV": 2.59}, {"dissociative ionisation": "e⁻ + Si(OH)(OEt) → Si(OEt) + OH⁺ + 2 e⁻", "eV": {"ωB97M-V": 18.35, "PBE0-D3(BJ)": 18.08, "r²SCAN-D4": 18.15, "B2GP-PLYP-D3(BJ)": 18.2, "CCSD(T)": 18.26}, "agreement": "They agree on its sign, and span 0.27 eV (1% of ωB97M-V's).", "of_which_eV": {"zero-point": -0.22, "spin–orbit": 0.0}, "dissociation_energy_of_Si(OH)(OEt)⁺_into_these_in_ωB97M-V_eV": 9.66}, {"dissociative attachment": "e⁻ + Si(OH)(OEt) → Si(OEt)⁻ + OH", "eV": {"ωB97M-V": 5.03, "PBE0-D3(BJ)": 4.58, "r²SCAN-D4": 4.54, "B2GP-PLYP-D3(BJ)": 4.91, "CCSD(T)": 4.89}, "agreement": "They agree on its sign, and span 0.49 eV (10% of ωB97M-V's).", "of_which_eV": {"zero-point": -0.21, "spin–orbit": 0.0}}, {"dissociative attachment": "e⁻ + Si(OH)(OEt) → Si(OEt) + OH⁻", "eV": {"ωB97M-V": 3.67, "PBE0-D3(BJ)": 3.55, "r²SCAN-D4": 3.55, "B2GP-PLYP-D3(BJ)": 3.53, "CCSD(T)": 3.55}, "agreement": "They agree on its sign, and span 0.14 eV (4% of ωB97M-V's).", "of_which_eV": {"zero-point": -0.18, "spin–orbit": 0.0}}, {"ion pair": "e⁻ + Si(OH)(OEt) → Si(OEt)⁺ + OH⁻ + e⁻", "eV": {"ωB97M-V": 9.58, "PBE0-D3(BJ)": 9.78, "r²SCAN-D4": 9.79, "B2GP-PLYP-D3(BJ)": 9.56, "CCSD(T)": 9.64}, "agreement": "They agree on its sign, and span 0.23 eV (2% of ωB97M-V's).", "of_which_eV": {"zero-point": -0.16, "spin–orbit": 0.0}}]}, {"parts": [{"species": "Si(OH)", "name": "hydroxosilicon", "spins": {"Si(OH)": "doublet", "Si(OH)⁺": "singlet", "Si(OH)⁻": "triplet"}, "in_ωB97M-V_eV": {"adiabatic ionisation energy": 6.42, "adiabatic electron affinity": 0.31}}, {"species": "OEt", "name": "ethoxyl radical", "spins": {"OEt": "doublet", "OEt⁺": "singlet", "OEt⁻": "singlet"}, "in_ωB97M-V_eV": {"adiabatic ionisation energy, to OEt⁺ (rearranged)": 6.28, "adiabatic electron affinity": 1.55}, "notes": ["OEt⁺ has 1 stretched or broken C–H bond (1.89 Å) and 1 new O–H contact at a bonding distance (0.98 Å).", "In the search's def2-SVP, the lowest form with the neutral's bonds is a triplet 3.9 eV higher, which may not be a minimum."]}], "thresholds": [{"bond dissociation energy at 0 K": "Si(OH)(OEt) → Si(OH) + OEt", "eV": {"ωB97M-V": 4.81, "PBE0-D3(BJ)": 4.54, "r²SCAN-D4": 4.54, "B2GP-PLYP-D3(BJ)": 4.8, "CCSD(T)": 4.86}, "agreement": "They agree on its sign, and span 0.32 eV (7% of ωB97M-V's).", "of_which_eV": {"zero-point": -0.24, "spin–orbit": 0.0}}, {"dissociative ionisation": "e⁻ + Si(OH)(OEt) → Si(OH)⁺ + OEt + 2 e⁻", "eV": {"ωB97M-V": 11.23, "PBE0-D3(BJ)": 11.31, "r²SCAN-D4": 11.35, "B2GP-PLYP-D3(BJ)": 11.39, "CCSD(T)": 11.49}, "agreement": "They agree on its sign, and span 0.26 eV (2% of ωB97M-V's).", "of_which_eV": {"zero-point": -0.22, "spin–orbit": 0.0}, "dissociation_energy_of_Si(OH)(OEt)⁺_into_these_in_ωB97M-V_eV": 2.53}, {"dissociative ionisation": "e⁻ + Si(OH)(OEt) → Si(OH) + OEt⁺ (rearranged) + 2 e⁻", "eV": {"ωB97M-V": 11.09, "PBE0-D3(BJ)": 10.94, "r²SCAN-D4": 10.98, "B2GP-PLYP-D3(BJ)": 11.09, "CCSD(T)": 11.17}, "agreement": "They agree on its sign, and span 0.23 eV (2% of ωB97M-V's).", "of_which_eV": {"zero-point": -0.12, "spin–orbit": 0.0}, "dissociation_energy_of_Si(OH)(OEt)⁺_into_these_in_ωB97M-V_eV": 2.39}, {"dissociative attachment": "e⁻ + Si(OH)(OEt) → Si(OH)⁻ + OEt", "eV": {"ωB97M-V": 4.49, "PBE0-D3(BJ)": 4.03, "r²SCAN-D4": 3.96, "B2GP-PLYP-D3(BJ)": 4.46, "CCSD(T)": 4.44}, "agreement": "They agree on its sign, and span 0.53 eV (12% of ωB97M-V's).", "of_which_eV": {"zero-point": -0.25, "spin–orbit": 0.0}}, {"dissociative attachment": "e⁻ + Si(OH)(OEt) → Si(OH) + OEt⁻", "eV": {"ωB97M-V": 3.26, "PBE0-D3(BJ)": 3.08, "r²SCAN-D4": 3.04, "B2GP-PLYP-D3(BJ)": 3.19, "CCSD(T)": 3.2}, "agreement": "They agree on its sign, and span 0.22 eV (7% of ωB97M-V's).", "of_which_eV": {"zero-point": -0.23, "spin–orbit": 0.0}}, {"ion pair": "e⁻ + Si(OH)(OEt) → Si(OH)⁺ + OEt⁻ + e⁻", "eV": {"ωB97M-V": 9.69, "PBE0-D3(BJ)": 9.85, "r²SCAN-D4": 9.85, "B2GP-PLYP-D3(BJ)": 9.78, "CCSD(T)": 9.83}, "agreement": "They agree on its sign, and span 0.16 eV (2% of ωB97M-V's).", "of_which_eV": {"zero-point": -0.22, "spin–orbit": 0.0}}]}], "notes": ["In ωB97M-V the lowest dissociative ionisation here is e⁻ + Si(OH)(OEt) → Si(OH) + OEt⁺ (rearranged) + 2 e⁻, at 11.09 eV. It's the lowest in the other methods too.", "Of the thresholds given, the lowest whose ion keeps its own bonds is e⁻ + Si(OH)(OEt) → Si(OH)⁺ + OEt + 2 e⁻, at 11.23 eV.", "In ωB97M-V the lowest dissociative attachment here is e⁻ + Si(OH)(OEt) → Si(OH) + OEt⁻, at 3.26 eV. It's the lowest in the other methods too."]}, "structures": [{"species": "Si(OH)(OEt)", "spin": "singlet", "spins_relaxed": ["singlet", "triplet"], "starts_relaxed": {"by the learned potential": 38, "by DFT": 6}, "in_ωB97X-D3(BJ)": {"parts": [{"part": "Si", "count": 1, "Hirshfeld_charge_e": 0.28}, {"part": "OH", "count": 1, "distances_Å": {"Si–O": 1.669}, "Hirshfeld_charge_e": -0.14}, {"part": "OEt", "count": 1, "distances_Å": {"Si–O": 1.634}, "Hirshfeld_charge_e": -0.14}], "angles_degrees": {"O–Si–O": [101]}, "zero_point_energy_eV": 2.341, "atoms_Å": "Si 0.000 0.000 0.000; O -0.679 -1.353 -0.702; H -0.665 -2.145 -0.159; C -2.253 1.190 -2.447; C -0.757 0.944 -2.499; O -0.176 1.092 -1.203; H -2.740 0.435 -1.826; H -2.464 2.178 -2.031; H -2.680 1.138 -3.453; H -0.547 -0.057 -2.883; H -0.266 1.675 -3.147"}}, {"species": "Si(OH)(OEt)⁺", "spin": "doublet", "⟨S²⟩_in_ωB97M-V": 0.75, "starts_relaxed": {"by the learned potential": 28, "by DFT": 3}, "in_ωB97X-D3(BJ)": {"parts": [{"part": "Si", "count": 1, "Hirshfeld_charge_e": 0.81, "Hirshfeld_spin": 0.71}, {"part": "OH", "count": 1, "distances_Å": {"Si–O": 1.586}, "Hirshfeld_charge_e": 0.04, "Hirshfeld_spin": 0.13}, {"part": "OEt", "count": 1, "distances_Å": {"Si–O": 1.562}, "Hirshfeld_charge_e": 0.15, "Hirshfeld_spin": 0.16}], "angles_degrees": {"O–Si–O": [116]}, "zero_point_energy_eV": 2.324, "atoms_Å": "Si 0.000 0.000 0.000; O 0.878 -0.157 1.311; H 0.737 -0.795 2.023; C -1.200 0.915 -2.798; C 0.010 1.655 -2.283; O 0.453 1.123 -0.986; H -0.978 -0.145 -2.956; H -2.049 1.020 -2.116; H -1.497 1.336 -3.761; H 0.878 1.552 -2.933; H -0.187 2.709 -2.096"}}], "notes_on_the_results": {"doubts": ["OEt keeps 1 imaginary mode, of up to 64i cm⁻¹, which pushing the atoms that way didn't remove."]}, "run_times": ["search over shapes, conformers and spins, with the learned potential OrbMol-v2, 2 runs (9 to 11 atoms): 22 to 29 s each on 4 vCPUs (AMD EPYC, Intel Xeon).", "ωB97X-D3(BJ) relaxations of a neutral species, with its vibrations, and its single points in four functionals and with spin–orbit coupling, and its ions at that structure, its Hartree–Fock orbitals and its dipole in small fields, in PySCF, 5 runs (2 to 11 atoms): 21 to 607 s each on 4 vCPUs (AMD EPYC).", "CCSD(T) in a quadruple-zeta basis, in PySCF, 6 runs (9 to 11 atoms): 26 to 708 s each on 8 vCPUs (AMD EPYC).", "search over the ions' shapes, conformers and spins, with the learned potential OrbMol-v2, 4 runs (3 to 11 atoms): 19 to 68 s each on 4 vCPUs (AMD EPYC, Intel Xeon).", "ωB97X-D3(BJ) relaxations of a cation, with its vibrations, and its single points in four functionals and with spin–orbit coupling, in PySCF, 5 runs (2 to 11 atoms): 16 to 739 s each on 4 vCPUs (AMD EPYC).", "ωB97X-D3(BJ) relaxations of an anion, in PySCF (11 atoms): 739 s on 4 vCPUs (AMD EPYC).", "ωB97X-D3(BJ) relaxations of an anion, with its vibrations, and its single points in four functionals and with spin–orbit coupling, in PySCF, 4 runs (2 to 9 atoms): 16 to 713 s each on 4 vCPUs (AMD EPYC).", "CCSD(T) in a quadruple-zeta basis, in PySCF, 9 runs (2 to 8 atoms): 8 to 244 s each on 4 vCPUs (AMD EPYC)."]}